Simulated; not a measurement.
{"series": "Ir(CH3C(O)CHC(CH2)O)*, on the clean faces of conductors", "what_changes": "the face", "about": "These values are gathered from the members' own records, and the series may have further members that aren't given here. A pair of members is compared in the methods that have both. The methods disagree on it if two put it in opposite orders, each by more than any stated margin, and it's otherwise too close to tell if one is within that margin. Signs are counted likewise. A percentage is null where the mean size is within the margin. Agreement between methods doesn't show that they're right.", "quantities": [{"quantity": "the energy of Ir(solid) + 5 CH4(g) + 2 H2O(g) → Ir(CH3C(O)CHC(CH2)O)* + 9 H2(g), in eV", "methods_and_checks": ["Plane-wave PAW DFT. rev-vdW-DF2 made the structures and vibrations, from starts that learned potentials proposed, and r²SCAN+rVV10, optB88-vdW and RPBE are single points on those structures. optB88-vdW is close kin to rev-vdW-DF2, so their agreement shows little, and RPBE has no dispersion, so it binds large fragments too weakly. A star marks what is adsorbed. Each fragment is alone in its cell on a clean face, where a film that grows is crowded and rough. Energies are electronic, with no zero-point energy unless they say so. Against 9 binding energies of H, O and small molecules on Ru, Rh and Ir, derived from measurements, the mean absolute error was 0.33 eV (29% of the mean size) in rev-vdW-DF2, 0.49 (43%) in r²SCAN+rVV10, 0.33 (29%) in optB88-vdW and 0.29 (25%) in RPBE. In rev-vdW-DF2, all of them were too strong. RPBE's error is mostly that of NH₃ and two alkanes, which it binds too weakly or not at all. In rev-vdW-DF2, 7 differences between them of over 0.2 eV (0.61 on average) were 25% off, and 100% had the right sign. So rev-vdW-DF2 missed our pass mark (0.2 eV and 25%, with differences under 50% off and 85% right in sign). Trends between faces are barely tested. No measured case had a halogen, a precursor or a large ligand, or was on Mo or a compound. In all 26 whole reactions that were checked against tabulated enthalpies (of metal halides, carbonyls and RuO₄), all four methods put the way from the gaseous precursor to the film too far uphill, by a mean 1.6 to 1.9 eV a molecule (47% to 57% of the mean size). Their spread doesn't show this error, and how it's shared among the steps is unknown."], "members": [{"member": "Ir(100)", "rev-vdW-DF2": 4.48, "r²SCAN+rVV10": 4.79, "optB88-vdW": 4.3, "RPBE": 6.89}, {"member": "IrAl(110)", "rev-vdW-DF2": 5.72, "r²SCAN+rVV10": 6.33, "optB88-vdW": 5.46, "RPBE": 8.03}, {"member": "IrSi(011)", "rev-vdW-DF2": 4.86, "r²SCAN+rVV10": 5.26, "optB88-vdW": 4.69, "RPBE": 6.84}], "agreement": {"margin": 0.05, "all methods but RPBE": {"on_each_member's_sign": {"agree": 3, "disagree": 0}, "on_each_pair's_order": {"agree": 3, "disagree": 0}}, "all methods": {"on_each_member's_sign": {"agree": 3, "disagree": 0}, "on_each_pair's_order": {"agree": 2, "disagree": 0, "too_close_to_tell": 1}}, "r²SCAN+rVV10 against rev-vdW-DF2": {"on_each_member's_sign": {"agree": 3, "disagree": 0}, "on_each_pair's_order": {"agree": 3, "disagree": 0}, "mean_difference": 0.44, "mean_absolute_difference_as_percent_of_the_mean_size": 8.8, "mean_absolute_difference_in_changes_between_members_as_percent_of_their_mean_size": 24.2}, "optB88-vdW against rev-vdW-DF2": {"on_each_member's_sign": {"agree": 3, "disagree": 0}, "on_each_pair's_order": {"agree": 3, "disagree": 0}, "mean_difference": -0.203, "mean_absolute_difference_as_percent_of_the_mean_size": 4.1, "mean_absolute_difference_in_changes_between_members_as_percent_of_their_mean_size": 7.3}, "RPBE against rev-vdW-DF2": {"on_each_member's_sign": {"agree": 3, "disagree": 0}, "on_each_pair's_order": {"agree": 2, "disagree": 0, "too_close_to_tell": 1}, "mean_difference": 2.23, "mean_absolute_difference_as_percent_of_the_mean_size": 44.5, "mean_absolute_difference_in_changes_between_members_as_percent_of_their_mean_size": 34.7}}}]}